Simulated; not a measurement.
{"series": "A free film of rutile (P4₂/mnm) TiO2 with (001) faces, 10 layers of cations thick, in a 2×2 cell, at its crystal's own lattice, with n × (HF taken up) on each face of the cell", "what_changes": "the number n", "about": "These values are gathered from the members' own records, and the series may have further members that aren't given here. A pair of members is compared in the methods that have both. The methods disagree on it if two put it in opposite orders, each by more than any stated margin, and it's otherwise too close to tell if one is within that margin. Signs are counted likewise. A percentage is null where the mean size is within the margin. Agreement between methods doesn't show that they're right.", "quantities": [{"quantity": "the mean surface energy of its two faces, against free HF at 0 K, in J/m²", "methods_and_checks": ["Single points, in VASP unless another code is named, on r²SCAN+rVV10 structures that the learned potential PET-MAD searched, at 0 K with static nuclei. One-shot HSE06 is HSE06's energy and levels on r²SCAN+rVV10's orbitals, without self-consistency. It hasn't been checked against measurements. A search with twice the effort, from another seed, found a lower form, by over 0.02 J/m², in 3 of 34 films with an ending or moved ions that keep their phase. The largest gain was 0.09 J/m², or 8% of their mean surface energy. The records give the forms so found, but a film with no such start may have missed as much."], "members": [{"member": "n = 4", "r²SCAN+rVV10": 0.113, "r²SCAN": -0.035, "PBEsol": -0.046, "LDA": -0.046, "one-shot HSE06": -0.059}, {"member": "n = 8", "r²SCAN+rVV10": -1.048, "r²SCAN": -1.099, "PBEsol": -1.017, "LDA": -1.304, "one-shot HSE06": -0.949}], "agreement": {"margin": 0.02, "all methods": {"on_each_member's_sign": {"agree": 1, "disagree": 1}, "on_each_pair's_order": {"agree": 1, "disagree": 0}}, "r²SCAN against r²SCAN+rVV10": {"on_each_member's_sign": {"agree": 1, "disagree": 1}, "on_each_pair's_order": {"agree": 1, "disagree": 0}, "mean_difference": -0.0995, "mean_absolute_difference_as_percent_of_the_mean_size": 17.1, "mean_absolute_difference_in_changes_between_members_as_percent_of_their_mean_size": 8.4}, "PBEsol against r²SCAN+rVV10": {"on_each_member's_sign": {"agree": 1, "disagree": 1}, "on_each_pair's_order": {"agree": 1, "disagree": 0}, "mean_difference": -0.064, "mean_absolute_difference_as_percent_of_the_mean_size": 16.4, "mean_absolute_difference_in_changes_between_members_as_percent_of_their_mean_size": 16.4}, "LDA against r²SCAN+rVV10": {"on_each_member's_sign": {"agree": 1, "disagree": 1}, "on_each_pair's_order": {"agree": 1, "disagree": 0}, "mean_difference": -0.208, "mean_absolute_difference_as_percent_of_the_mean_size": 35.7, "mean_absolute_difference_in_changes_between_members_as_percent_of_their_mean_size": 8.4}, "one-shot HSE06 against r²SCAN+rVV10": {"on_each_member's_sign": {"agree": 1, "disagree": 1}, "on_each_pair's_order": {"agree": 1, "disagree": 0}, "mean_difference": -0.0365, "mean_absolute_difference_as_percent_of_the_mean_size": 23.3, "mean_absolute_difference_in_changes_between_members_as_percent_of_their_mean_size": 23.3}}}, {"quantity": "the film's energy over the compound's usual crystal, against free HF at 0 K, in meV per cation", "methods_and_checks": ["Single points, in VASP unless another code is named, on r²SCAN+rVV10 structures that the learned potential PET-MAD searched, at 0 K with static nuclei. One-shot HSE06 is HSE06's energy and levels on r²SCAN+rVV10's orbitals, without self-consistency. It hasn't been checked against measurements. A search with twice the effort, from another seed, found a lower form, by over 0.02 J/m², in 3 of 34 films with an ending or moved ions that keep their phase. The largest gain was 0.09 J/m², or 8% of their mean surface energy. The records give the forms so found, but a film with no such start may have missed as much."], "members": [{"member": "n = 4", "r²SCAN+rVV10": 29.8, "r²SCAN": -9.1, "PBEsol": -12.1, "LDA": -11.9, "one-shot HSE06": -15.5}, {"member": "n = 8", "r²SCAN+rVV10": -274.9, "r²SCAN": -288.3, "PBEsol": -266.9, "LDA": -342.0, "one-shot HSE06": -248.9}], "agreement": {"margin": 3.0, "all methods": {"on_each_member's_sign": {"agree": 1, "disagree": 1}, "on_each_pair's_order": {"agree": 1, "disagree": 0}}, "r²SCAN against r²SCAN+rVV10": {"on_each_member's_sign": {"agree": 1, "disagree": 1}, "on_each_pair's_order": {"agree": 1, "disagree": 0}, "mean_difference": -26.2, "mean_absolute_difference_as_percent_of_the_mean_size": 17.2, "mean_absolute_difference_in_changes_between_members_as_percent_of_their_mean_size": 8.4}, "PBEsol against r²SCAN+rVV10": {"on_each_member's_sign": {"agree": 1, "disagree": 1}, "on_each_pair's_order": {"agree": 1, "disagree": 0}, "mean_difference": -16.9, "mean_absolute_difference_as_percent_of_the_mean_size": 16.4, "mean_absolute_difference_in_changes_between_members_as_percent_of_their_mean_size": 16.4}, "LDA against r²SCAN+rVV10": {"on_each_member's_sign": {"agree": 1, "disagree": 1}, "on_each_pair's_order": {"agree": 1, "disagree": 0}, "mean_difference": -54.4, "mean_absolute_difference_as_percent_of_the_mean_size": 35.7, "mean_absolute_difference_in_changes_between_members_as_percent_of_their_mean_size": 8.3}, "one-shot HSE06 against r²SCAN+rVV10": {"on_each_member's_sign": {"agree": 1, "disagree": 1}, "on_each_pair's_order": {"agree": 1, "disagree": 0}, "mean_difference": -9.65, "mean_absolute_difference_as_percent_of_the_mean_size": 23.4, "mean_absolute_difference_in_changes_between_members_as_percent_of_their_mean_size": 23.4}}}, {"quantity": "the film's gap, in eV", "methods_and_checks": ["Single points, in VASP unless another code is named, on r²SCAN+rVV10 structures that the learned potential PET-MAD searched, at 0 K with static nuclei. One-shot HSE06 is HSE06's energy and levels on r²SCAN+rVV10's orbitals, without self-consistency. The crystals' ionisation energies in HSE06, one-shot or self-consistent, against 9 from photoemission on oxides and GaN: 7% off on average (our mark is 10%), and 3 are too large in size; the changes between them are 71% off (mark 50%), and 24 of 27 go the right way. This missed our marks. A search with twice the effort, from another seed, found a lower form, by over 0.02 J/m², in 3 of 34 films with an ending or moved ions that keep their phase. The largest gain was 0.09 J/m², or 8% of their mean surface energy. The records give the forms so found, but a film with no such start may have missed as much. With hydrogen on the faces, the levels depend on which of several nearly tied arrangements is lowest. In 33 of our first 94 watered films with several forms, those within 0.1 eV of each other differed by over 0.5 eV in the vacuum's step, and by up to 1.9 eV, or 30% of an ionisation energy. One-shot gaps are wider than self-consistent ones by 10% in TiO2, 32% in CeO2, and within 5% of them in our other compounds that had both."], "members": [{"member": "n = 4", "r²SCAN+rVV10": 2.55, "one-shot HSE06": 4.13}, {"member": "n = 8", "r²SCAN+rVV10": 2.44, "one-shot HSE06": 4.03}], "agreement": {"margin": 0.05, "one-shot HSE06 against r²SCAN+rVV10": {"on_each_member's_sign": {"agree": 2, "disagree": 0}, "on_each_pair's_order": {"agree": 1, "disagree": 0}, "mean_difference": 1.59, "mean_absolute_difference_as_percent_of_the_mean_size": 63.5, "mean_absolute_difference_in_changes_between_members_as_percent_of_their_mean_size": 9.1}}}, {"quantity": "the crystal's ionisation energy through the film's faces, as their mean, in eV", "methods_and_checks": ["Single points, in VASP unless another code is named, on r²SCAN+rVV10 structures that the learned potential PET-MAD searched, at 0 K with static nuclei. One-shot HSE06 is HSE06's energy and levels on r²SCAN+rVV10's orbitals, without self-consistency. The crystals' ionisation energies in HSE06, one-shot or self-consistent, against 9 from photoemission on oxides and GaN: 7% off on average (our mark is 10%), and 3 are too large in size; the changes between them are 71% off (mark 50%), and 24 of 27 go the right way. This missed our marks. A search with twice the effort, from another seed, found a lower form, by over 0.02 J/m², in 3 of 34 films with an ending or moved ions that keep their phase. The largest gain was 0.09 J/m², or 8% of their mean surface energy. The records give the forms so found, but a film with no such start may have missed as much. With hydrogen on the faces, the levels depend on which of several nearly tied arrangements is lowest. In 33 of our first 94 watered films with several forms, those within 0.1 eV of each other differed by over 0.5 eV in the vacuum's step, and by up to 1.9 eV, or 30% of an ionisation energy. One-shot gaps are wider than self-consistent ones by 10% in TiO2, 32% in CeO2, and within 5% of them in our other compounds that had both."], "members": [{"member": "n = 4", "r²SCAN+rVV10": 7.52, "one-shot HSE06": 8.2}, {"member": "n = 8", "r²SCAN+rVV10": 7.58, "one-shot HSE06": 8.27}], "agreement": {"margin": 0.05, "one-shot HSE06 against r²SCAN+rVV10": {"on_each_member's_sign": {"agree": 2, "disagree": 0}, "on_each_pair's_order": {"agree": 1, "disagree": 0}, "mean_difference": 0.685, "mean_absolute_difference_as_percent_of_the_mean_size": 9.1, "mean_absolute_difference_in_changes_between_members_as_percent_of_their_mean_size": 16.7}}}, {"quantity": "the energy of the change from the bare film, against free HF at 0 K, in eV for each (HF taken up)", "methods_and_checks": ["Single points, in VASP unless another code is named, on r²SCAN+rVV10 structures that the learned potential PET-MAD searched, at 0 K with static nuclei. One-shot HSE06 is HSE06's energy and levels on r²SCAN+rVV10's orbitals, without self-consistency. It hasn't been checked against measurements. A search with twice the effort, from another seed, found a lower form, by over 0.02 J/m², in 3 of 34 films with an ending or moved ions that keep their phase. The largest gain was 0.09 J/m², or 8% of their mean surface energy. The records give the forms so found, but a film with no such start may have missed as much."], "members": [{"member": "n = 4", "r²SCAN+rVV10": -2.041, "r²SCAN": -1.927, "PBEsol": -1.782, "LDA": -2.143, "one-shot HSE06": -1.803}, {"member": "n = 8", "r²SCAN+rVV10": -1.782, "r²SCAN": -1.662, "PBEsol": -1.528, "LDA": -1.896, "one-shot HSE06": -1.485}], "agreement": {"margin": 0.03, "all methods": {"on_each_member's_sign": {"agree": 2, "disagree": 0}, "on_each_pair's_order": {"agree": 1, "disagree": 0}}, "r²SCAN against r²SCAN+rVV10": {"on_each_member's_sign": {"agree": 2, "disagree": 0}, "on_each_pair's_order": {"agree": 1, "disagree": 0}, "mean_difference": 0.117, "mean_absolute_difference_as_percent_of_the_mean_size": 6.1, "mean_absolute_difference_in_changes_between_members_as_percent_of_their_mean_size": 2.3}, "PBEsol against r²SCAN+rVV10": {"on_each_member's_sign": {"agree": 2, "disagree": 0}, "on_each_pair's_order": {"agree": 1, "disagree": 0}, "mean_difference": 0.256, "mean_absolute_difference_as_percent_of_the_mean_size": 13.4, "mean_absolute_difference_in_changes_between_members_as_percent_of_their_mean_size": 1.9}, "LDA against r²SCAN+rVV10": {"on_each_member's_sign": {"agree": 2, "disagree": 0}, "on_each_pair's_order": {"agree": 1, "disagree": 0}, "mean_difference": -0.108, "mean_absolute_difference_as_percent_of_the_mean_size": 5.7, "mean_absolute_difference_in_changes_between_members_as_percent_of_their_mean_size": 4.6}, "one-shot HSE06 against r²SCAN+rVV10": {"on_each_member's_sign": {"agree": 2, "disagree": 0}, "on_each_pair's_order": {"agree": 1, "disagree": 0}, "mean_difference": 0.267, "mean_absolute_difference_as_percent_of_the_mean_size": 14.0, "mean_absolute_difference_in_changes_between_members_as_percent_of_their_mean_size": 22.8}}}, {"quantity": "the mean surface stress, in N/m", "methods_and_checks": ["Single points, in VASP unless another code is named, on r²SCAN+rVV10 structures that the learned potential PET-MAD searched, at 0 K with static nuclei. One-shot HSE06 is HSE06's energy and levels on r²SCAN+rVV10's orbitals, without self-consistency. It hasn't been checked against measurements. A search with twice the effort, from another seed, found a lower form, by over 0.02 J/m², in 3 of 34 films with an ending or moved ions that keep their phase. The largest gain was 0.09 J/m², or 8% of their mean surface energy. The records give the forms so found, but a film with no such start may have missed as much."], "members": [{"member": "n = 4", "r²SCAN+rVV10": -1.06}, {"member": "n = 8", "r²SCAN+rVV10": -0.89}]}]}